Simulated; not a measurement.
{"formula": "PbTc(PO4)2", "space_group": "C2/m", "property": "a calculation that gave no result", "of": {"calculation": "magnetocrystalline anisotropy", "settings": {"functional": "r2SCAN", "self-consistent": false}}, "method": {"name": "magnetocrystalline anisotropy, for the crystal as relaxed in r²SCAN", "program": "dft"}, "notes": ["The remaining notes are on the crystal's structure and ground state.", "r²SCAN can choose the wrong magnetic order, or give one to a crystal that really has none."], "caution": "The crystal's structure or ground state is in some doubt; see the notes after the results.", "structure": {"cell": {"a": 8.107, "b": 5.237, "c": 7.5, "beta": 93.1}, "sites": [["Pb", "2a", 0, 0, 0], ["Tc", "2c", 0, 0, 0.5], ["P", "4i", 0.3664, 0, 0.7152], ["O", "4i", 0.239, 0, 0.5575], ["O", "4i", 0.303, 0, 0.9005], ["O", "8j", 0.0223, 0.2591, 0.3046]], "relaxed_in": "r²SCAN", "starting_structure": "a calculated one from the Open Quantum Materials Database"}, "ground_state": {"method": "r²SCAN", "program": "dft", "energy_above_hull_meV_per_atom": 0, "magnetic_order": "antiferromagnetic"}, "notes_on_the_results": {"notes": ["The anisotropy is not settled, since second variation couldn't be solved, and self-consistent runs alone aren't made for an order of so low a symmetry. The finest k-mesh has 45 points, with a smearing of 0.05 eV.", "The remaining notes are on the crystal's structure and ground state.", "Without a U, the gap in r²SCAN of a compound with moments on an open d shell can be several times too narrow."]}, "run_times": {"this_calculation": ["r²SCAN single point with force-theorem magnetic anisotropy, stopped by an error (24 atoms, 45 k-points, spin-polarised): 61 s on 16 vCPUs (Intel Xeon).", "r²SCAN single point (24 atoms, 45 k-points, spin-polarised): 34 s on 16 vCPUs (Intel Xeon).", "pymatgen, Ewald sums of magnetic dipoles: 1 s on 4 vCPUs (AMD EPYC).", "Together these used 25 vCPU-minutes."]}}